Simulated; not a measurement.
{"formula": "Sc3Ir4Zn", "space_group": "P4/mmm", "property": "orbital make-up of the electronic states", "method": {"name": "r²SCAN, with Löwdin's projections of the states", "program": "our DFT code", "known_error": "In our tests on 61 crystals, our DFT code and VASP agreed within 0.05 eV on a centre and 1 point on a share nine times in ten, but another choice of orbitals often changes a share by 10 to 60% of itself, and typically moves a centre by 0.1 eV, or by 0.3 for an early metal's d and 0.7 for a metal's p."}, "notes": ["Our DFT code projects the states on free atoms' orbitals, made orthogonal by Löwdin's method, and our own script averages over energy, so counts and shares are approximate.", "A shell's centre is the mean energy of the middle 80% of its filled states, over all its element's atoms, and its marks are the means around their 10% and 90% points. Its count includes its share of the bonds, so a formally empty shell has one too.", "In our tests against measurement (in arXiv:1505.05245 and arXiv:2007.11150), r²SCAN put the d states of Zn and Cd 1.6 to 3.2 eV too high.", "Energies are from the Fermi level, and states are counted down to −12 eV, or −17 for Sc 3d and Zn 3d. A shell may have gaps between its marks, so its centre is a mean and needn't be a level. Weight in a distant band can pull a mark far out, and the centre too.", "Densities of states are of both spins, and are converged to about 5%, except beside narrow peaks and in dips. Those at the Fermi level are averaged over about 0.1 eV, so beside a steep edge they take in its tail.", "The rest of the states lies in shells that aren't named, such as most elements' outer s, or in no orbital, as between the atoms. Most metals' empty p shells aren't projected on, so their neighbours' counts and shares take in part of that weight.", "The d shell of Sc is wide enough to take in part of the neighbours' states, so its weight in the filled states and at the Fermi level can be too high.", "These states are calculated without spin–orbit coupling, which would split Ir 5d."], "values": {"filled_shells": {"Sc 3d": {"electrons_per_atom": 1.9, "centre_eV": -2.67, "lower_mark_eV": -4.6, "upper_mark_eV": -0.7}, "Ir 5d": {"electrons_per_atom": 8.2, "centre_eV": -2.7, "lower_mark_eV": -4.4, "upper_mark_eV": -1.2}, "Zn 3d": {"electrons_per_atom": 10.0, "centre_eV": -7.06, "lower_mark_eV": -7.3, "upper_mark_eV": -6.0}}, "states_at_the_fermi_level_per_eV_per_atom": 0.26, "mean_states_per_eV_per_atom_in_ranges_from_the_fermi_level": {"−1.5 to 0 eV": 0.69, "−0.3 to 0 eV": 0.33, "0 to 0.3 eV": 0.21, "0 to 1.5 eV": 0.38}, "shares_at_the_fermi_level_percent": {"Ir 5d": 38, "Sc 3d": 29, "Zn 3d": 1, "the rest": 32}, "states_at_the_fermi_level_per_eV_per_atom_of_its_element": {"Sc 3d": 0.2, "Ir 5d": 0.2, "Zn 3d": 0.01}}, "structure": {"cell": {"a": 3.179, "c": 12.484}, "sites": [["Sc", "1a", 0, 0, 0], ["Sc", "2g", 0, 0, 0.261], ["Ir", "2h", 0.5, 0.5, 0.1288], ["Ir", "2h", 0.5, 0.5, 0.3865], ["Zn", "1b", 0, 0, 0.5]], "relaxed_in": "r²SCAN", "starting_structure": "a calculated one from the Alexandria database"}, "ground_state": {"method": "r²SCAN", "program": "our DFT code", "energy_above_hull_meV_per_atom": 3, "magnetic_order": "none"}, "notes_on_the_results": {"notes": ["Within 1.5 eV of the Fermi level the density of states, per eV and atom and averaged over about 0.1 eV, is highest (1.30) at −1.25 eV. Within 1.5 eV of the Fermi level it is lowest (0.14) at +0.65 eV."]}, "run_times": {"this_property": ["Our DFT code, r²SCAN single point with density of states (8 atoms, 363 k-points, 2,646-point k-mesh for the density of states): 15 s on 16 vCPUs (AMD EPYC)."]}}